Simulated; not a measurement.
{"formula": "TaMnIrZn", "space_group": "I-4m2", "property": "magnetic moments under pressure", "method": {"name": "r²SCAN, from cells of slightly less and more volume with the shape and atoms relaxed, at 0 K", "program": "dft", "known_error": "In our tests of r²SCAN on three strongly magnetic metals, the net moment's fall with pressure was within 12% of the measured one in two of them, but three times too small in YFe₂, and in 29 crystals whose d ln m/d ln V was 1 or more, another meta-GGA found no magnetic order in half, and typically differed by a factor of two in the rest."}, "notes": ["The values leave out spin–orbit coupling.", "The remaining notes are on the crystal's structure and ground state.", "r²SCAN can give a metal moments that are too large, or that the real one lacks, and can choose the wrong order."], "structure": {"cell": {"a": 4.46, "c": 5.967}, "sites": [["Ta", "2a", 0, 0, 0], ["Mn", "2c", 0, 0.5, 0.25], ["Ir", "2d", 0, 0.5, 0.75], ["Zn", "2b", 0, 0, 0.5]], "relaxed_in": "r²SCAN", "starting_structure": "a calculated one from the Open Quantum Materials Database"}, "values": {"log_moment_slope_with_log_volume": 0.75, "hydrostatic_bulk_modulus_GPa": 194}, "ground_state": {"method": "r²SCAN", "program": "dft", "energy_above_hull_meV_per_atom": 61, "magnetic_order": "antiferromagnetic"}, "notes_on_the_results": {"notes": ["With 2% less and more volume (steps of 0.02 in ln V), and the shape and atoms relaxed, in the same magnetic order, the pressure changes by +4.04 and −3.71 GPa, which is a bulk modulus of 194 GPa. Each 1% of volume changes a by 0.34% and c by 0.31%.", "The integral of the spin density's size, which is 1.04 μB per atom, changes by −1.55% when squeezed and by +1.44% when stretched, so d ln m/d ln V is 0.75.", "The remaining notes are on the crystal's structure and ground state.", "The crystal's relaxation began in space group F-43m with 4 atoms in the primitive cell, and didn't keep that symmetry."]}, "run_times": {"this_property": ["r²SCAN relaxation in a fixed cell, 7 runs (16 atoms, 432 k-points, spin-polarised, 1 step): 52 to 79 s each on 16 vCPUs, summing to 7.5 min."]}}